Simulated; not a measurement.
{"material": "amorphous Si₇₀N₃₀ at 2.320 g/cm³", "nominal_atomic_percent": {"N": 30.0, "Si": 70.0}, "how_its_cells_were_made": "Learned potentials (NEPs) cooled 6 melts of about 100 atoms (starting temperature 2900 to 3300 K) at 5.1 to 5.8 K/ps, at the stated density. Of several coolings of each, the amorphous one of lowest energy was annealed by the learned potential PET-MAD. The amorphous ones were 6 from NEP89. VASP, in r²SCAN+rVV10 without spin, then relaxed each glass's atoms at 0 K. Springs hindered gas molecules from forming while it was hot. The density is an input. So fast a quench leaves far more dangling bonds than a real film has, and the composition may really crystallise or unmix.", "cell": "Number 3 of 6. One cell's values scatter about the glass's.", "atoms_in_the_cell": {"N": 30, "Si": 70}, "structure": {"method": "A learned potential's quench, last relaxed in r²SCAN+rVV10 by our DFT code.", "cubic_cell_side_angstrom": 11.953, "positions_angstrom": {"N": [[5.01, 10.29, 11.25], [2.97, 0.3, 11.69], [0.06, 3.32, 9.52], [6.2, 1.82, 7.82], [1.9, 0.96, 2.23], [7.2, 9.69, 9.59], [3.56, 2.01, 8.29], [5.55, 0.51, 0.97], [10.49, 1.42, 10.8], [2.36, 11.21, 4.4], [4.45, 0.45, 6.05], [5.48, 5.73, 4.95], [7.83, 3.77, 6.51], [1.05, 2.27, 6.98], [4.83, 11.34, 8.66], [10.43, 3.97, 7.41], [4.04, 5.14, 11.61], [3.92, 2.61, 0.96], [4.62, 5.48, 2.29], [1.18, 0.85, 9.55], [3.93, 7.96, 0.85], [6.75, 0.53, 10.34], [8.32, 2.84, 9.27], [4.29, 1.04, 3.39], [1.09, 2.43, 11.92], [5.17, 4.29, 7.42], [5.44, 3.12, 10.2], [3.73, 10.66, 1.89], [2.35, 11.58, 7.43], [5.71, 2.7, 5.03]], "Si": [[1.91, 11.52, 10.5], [8.5, 6.32, 8.87], [6.69, 2.96, 3.48], [8.78, 3.99, 7.99], [5.29, 5.86, 6.67], [4.25, 1.75, 4.95], [0.07, 10.32, 11.48], [3.09, 11.86, 2.97], [10.71, 8.84, 10.02], [1.2, 5.47, 7.03], [3.65, 6.18, 1.01], [11.95, 7.35, 2.11], [6.14, 8.24, 6.69], [7.66, 6.51, 1.88], [3.15, 7.98, 4.06], [3.06, 9.05, 1.95], [0.95, 7.18, 4.26], [5.08, 1.78, 2.05], [11.54, 9.09, 5.19], [0.71, 9.55, 1.73], [11.04, 2.97, 2.68], [10.89, 5.33, 6.32], [2.03, 4.98, 4.88], [8.91, 1.94, 2.52], [6.19, 4.64, 1.73], [11.16, 4.53, 10.6], [1.31, 5.95, 0.83], [4.32, 3.54, 8.85], [2.43, 1.66, 0.71], [1.1, 7.4, 8.33], [8.24, 4.28, 4.85], [1.98, 1.25, 8.05], [5.98, 10.95, 9.9], [3.4, 5.42, 10.0], [9.47, 8.81, 3.87], [8.08, 7.97, 5.51], [9.84, 6.67, 2.81], [8.76, 11.82, 1.43], [9.63, 7.16, 7.04], [6.73, 2.08, 9.48], [6.79, 8.08, 8.89], [4.91, 3.66, 11.86], [6.25, 3.11, 6.63], [8.62, 9.71, 10.7], [0.68, 1.36, 3.47], [3.16, 10.67, 8.73], [0.22, 1.92, 10.46], [1.82, 2.57, 5.32], [7.07, 6.23, 4.28], [4.0, 8.97, 6.04], [10.1, 11.76, 11.47], [9.98, 6.66, 10.67], [11.24, 8.73, 7.63], [7.43, 8.57, 0.67], [9.41, 2.86, 10.68], [5.15, 8.57, 11.67], [0.14, 3.54, 7.84], [7.02, 0.79, 0.11], [1.14, 6.16, 10.36], [10.39, 4.76, 4.11], [3.17, 8.44, 8.18], [0.23, 3.82, 0.7], [3.2, 11.18, 5.94], [7.76, 10.02, 2.58], [4.32, 11.39, 0.42], [4.67, 7.39, 9.62], [4.77, 0.85, 7.71], [4.09, 5.84, 3.92], [8.01, 2.86, 0.63], [0.63, 10.87, 3.93]]}}, "density": {"method": "It's an input.", "g_per_cm3": 2.32}, "pressure": {"method": "The static pressure at that density, in r²SCAN+rVV10 by our DFT code.", "known_error": "It was within 1.5 GPa of VASP's in 19 films. It depends on the quench, and isn't a prediction of a deposited film's stress.", "gpa": -3.6}, "thermal_conductivity": {"method": "Calculated by the harmonic theory of Allen and Feldman, in r²SCAN+rVV10 without spin, by our plane-wave PAW DFT code. That relaxed the cell's atoms again at its volume, to 0.003 eV/Å, and found its force constants by perturbation theory, at 500 eV and the k-point (¼, ¼, ¼). They were interpolated to 4×4×4 wavevectors. The long-ranged forces of the Born charges are left out in this cell, where the filled and empty levels at that k-point, which may be a defect's, lie within 0.5 eV, and the levels there are smeared by 0.05 eV. A mode's diffusivity sums its couplings to the others by the heat flux, and we gave that sum's delta function a Gaussian's standard deviation of 1.3 meV, which is four spacings of the lower half of the modes. The modes have Bose–Einstein statistics, and the structure is frozen at every temperature. Anharmonicity, the long free paths of sound waves, any electrons' heat and a film's interfaces are left out.", "known_error": "It failed its check, and can read far too low. For 17 films of silicon nitride, silicon and carbon at room temperature, it gave a median 0.7 of the measured value, and 0.4 to 1.0 for eight in ten. It told them apart no better than one constant does. Hydrogenated silicon came out at a third of the measured value, and a bulk diamond-like carbon at under a tenth. Three carbon films read 0.8 to 1.5 at room temperature, and 0.4 to 0.9 at 100 K.", "cautions": ["Some of these results are doubtful; see the notes after them."], "at_300_k_w_per_m_k": 0.757, "along_x_y_and_z_at_300_k_w_per_m_k": [0.724, 0.703, 0.844], "by_temperature_w_per_m_k": {"100 K": 0.388, "150 K": 0.549, "200 K": 0.65, "250 K": 0.715, "300 K": 0.757, "400 K": 0.806, "500 K": 0.833, "600 K": 0.848}, "notes_on_the_results": {"cautions": ["In this cell, halving or doubling the Gaussian changes the value at 100 K by 12%."]}}, "notes_on_the_results": {"remarks": ["The cells that count have small voids, as 2% of their volume lies over 2.5 Å from any atom."]}, "run_times": ["r²SCAN+rVV10 relaxation, perturbation theory and Allen–Feldman sums in our DFT code (100 atoms): 706 s on 16 vCPUs (AMD EPYC)."]}